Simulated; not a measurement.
{"formula": "LaPt2", "space_group": "Fd-3m", "property": "relaxed structure and ground state", "method": {"name": "PBE", "program": "dft", "in_general": "The crystal is relaxed with density functional theory in a plane-wave PAW code, using PBE, a GGA functional, with spin. DFT starts from a learned potential's guess (PET-MAD or PET-OMat) where that lies near the starting structure, and from the starting structure too where the guess goes far. A few collinear magnetic orders are tried wherever a moment survives, and the relaxation keeps the starting symmetry unless such an order lowers it. All this is at 0 K, for perfectly ordered crystals, without zero-point energy, spin–orbit coupling, a Hubbard U or long-range dispersion forces."}, "structure": {"origin_choice": 2, "cell": {"a": 7.864}, "sites": [["La", "8a", 0.125, 0.125, 0.125], ["Pt", "16d", 0.5, 0.5, 0.5]], "relaxed_in": "PBE", "starting_structure": "a measured one from the Crystallography Open Database", "before_relaxation": {"space_group": "Fd-3m", "origin_choice": 2, "cell": {"a": 7.781}, "sites": [["La", "8a", 0.125, 0.125, 0.125], ["Pt", "16d", 0.5, 0.5, 0.5]]}}, "values": {"volume_Å3_per_atom": 20.26, "density_g_per_cm3": 14.45, "formation_energy_eV_per_atom": -1.071, "band_gap_eV": 0.0, "magnetic_order": "none"}, "measured": ["Measured at an unlisted temperature: a = 7.781 Å (Erdmann and Keller, Journal of Solid State Chemistry 7, 40, 1973; COD 1523578). The relaxed volume is 3.2% larger."], "notes_on_the_results": {"notes": ["Relaxed LaPt₂: space group Fd-3m, 6 atoms in the primitive cell, 20.26 Å³ per atom, 14.45 g/cm³", "Neighbours: La has 12 Pt at 3.26 Å and 4 La at 3.41 Å. Pt has 6 Pt at 2.78 Å and 6 La at 3.26 Å [icosahedron].", "Formation energy: −1.071 eV per atom, from double hcp La (space group P6_3/mmc) and fcc Pt (space group Fm-3m).", "Magnetism: no moments. No lower state came from starting with parallel spins.", "Band gap (PBE): none, so it is a metal. The density of states at the Fermi level, averaged over about 0.1 eV, is 0.31 per eV per atom."]}, "run_times": {"this_calculation": ["PBE single point, 5 runs (6 atoms): from 3 s (7×7×7 k-mesh, light settings) to 5 s (9×9×9 k-mesh) on 4 vCPUs (AMD EPYC), summing to 19 s.", "PBE relaxation (6 atoms, 7×7×7 k-mesh, 5 steps): 7 s on 4 vCPUs (AMD EPYC).", "PBE single point with band energies (6 atoms, 7×7×7 k-mesh, bands at 72 k-points): 11 s on 4 vCPUs (AMD EPYC).", "Together these used 2.5 vCPU-minutes."]}}